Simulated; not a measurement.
{"formula": "HfNbCoSi2", "space_group": "C2/m", "property": "band gap", "method": {"name": "HSE06, without phonons or spin–orbit coupling", "program": "dft", "known_error": "In our tests HSE06 closed several narrow gaps, of up to 0.3 eV, and an optical one of 0.75 eV. A zero can also be false where the real crystal has a lower symmetry."}, "notes": ["The remaining notes are on the crystal's structure and ground state.", "r²SCAN puts the magnetic metals Cr, Fe and Co too low in energy beside many of their compounds, so one that has been made can seem unstable, most of all where that element is among its competing phases.", "r²SCAN can give a metal moments that are too large, or that the real one lacks, and can choose the wrong order."], "structure": {"cell": {"a": 9.552, "b": 3.851, "c": 9.203, "beta": 119.13}, "sites": [["Hf", "4i", 0.0055, 0, 0.1783], ["Nb", "4i", 0.1873, 0, 0.5972], ["Co", "4i", 0.2788, 0, 0.1285], ["Si", "4i", 0.3528, 0, 0.9248], ["Si", "4i", 0.4827, 0, 0.6187]], "relaxed_in": "r²SCAN", "starting_structure": "a calculated one from the Open Quantum Materials Database"}, "values": {"band_gap_eV": 0.0, "sizes_of_the_largest_moments_within_atomic_spheres_μB": {"Co": 1.28}}, "ground_state": {"method": "r²SCAN", "program": "dft", "energy_above_hull_meV_per_atom": 27, "band_gap_eV": 0.0, "band_gap_with_spin_orbit_eV": 0.0, "magnetic_order": "antiferromagnetic"}, "run_times": {"this_property": ["HSE06 single point with band energies (20 atoms, 60 k-points, bands at 13 k-points, spin-polarised): 3.6 min on 16 vCPUs (AMD EPYC).", "HSE06 single point (20 atoms, 60 k-points, spin-polarised): 2.5 min on 16 vCPUs (AMD EPYC).", "Together these used 98 vCPU-minutes."]}}